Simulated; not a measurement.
{"formula": "WCoNiRu", "space_group": "Pmmm", "property": "relaxed structure and formation energy", "method": {"name": "r²SCAN", "program": "dft", "known_error": "On magnetic metals in our tests, it missed measured formation enthalpies by 0.08 eV per atom and volumes by 2% on average. Its competing phases and elements may have used any of our builds. Put on one zero, their energies agreed within 0.13 meV per atom in nine of ten, but about one magnetic run in fifty ended in another state."}, "notes": ["A learned potential took the relaxation's first steps, and DFT finished it. No distortion of lower symmetry was looked for, except any that an order of spins or orbitals brings, so the crystal may be unstable against one.", "The values with spin–orbit coupling rest on a further run, with no atom moved and the spins started along c. All the others leave it out.", "The hull is built from a list of measured and predicted phases of these elements, in the same method. Most of those were relaxed by a learned potential and then loosely by DFT, which in a few left the potential's cell as it was.", "In our tests the cohesive energies of 22 transition metals missed by 0.4 eV per atom on average, and a compound carries its elements' errors in proportion.", "The states at the Fermi level are averaged over about 0.1 eV.", "Our list of phases has no other structure of this formula, so none was compared.", "r²SCAN puts the magnetic metals Cr, Fe and Co too low in energy beside many of their compounds, so one that has been made can seem unstable, most of all where that element is among its competing phases. In our tests, the formation energies of CoSb, Co₂P, Zr₂Co, HfCo₂, FeGe, FeSi and Cr₃Si lay about 0.1 to 0.2 eV per atom above measured ones, but those of Pt's alloys with Cr or Fe (CrPt₃, FePt, FePt₃ and Fe₃Pt) lay about as far below.", "r²SCAN can give a metal moments that are too large, or that the real one lacks, and can choose the wrong order."], "structure": {"cell": {"a": 3.649, "b": 3.682, "c": 3.733}, "sites": [["W", "1a", 0, 0, 0], ["Co", "1d", 0.5, 0, 0.5], ["Ni", "1g", 0, 0.5, 0.5], ["Ru", "1f", 0.5, 0.5, 0]], "relaxed_in": "r²SCAN", "before_relaxation": {"source": "a calculated one from the Alexandria database", "space_group": "Pmmm", "cell": {"a": 3.634, "b": 3.733, "c": 3.773}, "sites": [["W", "1a", 0, 0, 0], ["Co", "1d", 0.5, 0, 0.5], ["Ni", "1g", 0, 0.5, 0.5], ["Ru", "1f", 0.5, 0.5, 0]]}}, "values": {"formation_energy_eV_per_atom": 0.021, "energy_above_hull_meV_per_atom": 61, "cohesive_energy_eV_per_atom": 5.89, "band_gap_eV": 0.0, "states_at_fermi_level_per_eV_per_atom": 0.5, "unenhanced_sommerfeld_coefficient_mJ_per_K2_per_mol_of_atoms": 1.17, "density_g_per_cm3": 13.33, "volume_Å3_per_atom": 12.54, "magnetic_order": "antiferromagnetic", "kind_of_order_is_decided_in_this_method": true, "net_moment_μB_per_formula_unit": 0.0, "formation_energy_with_spin_orbit_eV_per_atom": 0.027, "band_gap_with_spin_orbit_eV": 0.0, "states_at_fermi_level_with_spin_orbit_per_eV_per_atom": 0.51, "dimensions_of_bonding": 3, "is_polar": false, "nearest_neighbours_Å": {"Co–Ni": 2.59, "W–Ru": 2.59}, "neighbours": {"W": "4 Ru at 2.59 Å, 4 Co at 2.61 Å and 4 Ni at 2.62 Å [cuboctahedron]", "Co": "4 Ni at 2.59 Å, 4 W at 2.61 Å and 4 Ru at 2.62 Å [cuboctahedron]", "Ni": "4 Co at 2.59 Å, 4 Ru at 2.61 Å and 4 W at 2.62 Å [cuboctahedron]", "Ru": "4 W at 2.59 Å, 4 Ni at 2.61 Å and 4 Co at 2.62 Å [cuboctahedron]"}, "shortest_distances_of_other_pairs_Å": {"W–W": 3.65, "Co–Co": 3.65, "Ni–Ni": 3.65, "Ru–Ru": 3.65}, "lowest_mixture_of_other_formulas": [{"formula": "WNi3", "space_group": "Pmmn", "share_of_atoms": 0.333, "formation_energy_eV_per_atom": -0.068, "structure_is_by_analogy": true}, {"formula": "WRu3", "space_group": "P6_3/mmc", "share_of_atoms": 0.333, "formation_energy_eV_per_atom": -0.051, "structure_is_from": "the Materials Project"}, {"formula": "Co", "share_of_atoms": 0.25}, {"formula": "W", "share_of_atoms": 0.083}], "energy_above_that_mixture_meV_per_atom": 61}, "notes_on_the_results": {"notes": ["The formation energy is relative to bcc W, ferromagnetic fcc Co (lower in r²SCAN than its usual form), ferromagnetic fcc Ni and hcp Ru."]}, "run_times": {"relaxation_and_ground_state": ["The learned potential PET-OMat, first guess at the structure, which DFT may not use (4 atoms): 9 s on 4 vCPUs (AMD EPYC).", "r²SCAN single point, 13 runs: from 9 s (4 atoms, 896 k-points, spin-polarised, light settings) to 29 s (8 atoms, 448 k-points, spin-polarised, light settings) on 4 vCPUs, summing to 3.7 min.", "r²SCAN single point, 2 runs (8 atoms, 2,352 k-points, spin-polarised): 29 s to 1.8 min each on 16 vCPUs (Intel Xeon).", "r²SCAN relaxation (4 atoms, 686 k-points, spin-polarised, 6 steps): 31 s on 4 vCPUs (Intel Xeon).", "r²SCAN relaxation, 6 runs (spin-polarised): from 8 s (8 atoms, 392 k-points, 5 steps) to 58 s (8 atoms, 2,352 k-points, 4 steps) on 16 vCPUs, summing to 3.1 min.", "r²SCAN single point with band energies (8 atoms, 2,352 k-points, bands at 373 k-points, spin-polarised): 46 s on 16 vCPUs (Intel Xeon).", "r²SCAN single point with density of states (8 atoms, 216 k-points, 1,728-point k-mesh for the density of states, spin-polarised): 14 s on 16 vCPUs (Intel Xeon).", "r²SCAN+SOC single point with density of states (8 atoms, 216 k-points, 1,728-point k-mesh for the density of states): 56 s on 16 vCPUs (Intel Xeon).", "Together these used 2.2 vCPU-hours."]}}